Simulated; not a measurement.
{"formula": "Gd", "space_group": "P6_3/mmc", "property": "the elastic constants, and the bulk, shear and Young's moduli", "method": {"name": "small strains, starting from the crystal as relaxed in rev-vdW-DF2", "program": "VASP 6.6.1", "run_in": "rev-vdW-DF2", "as_run": ["VASP strained the relaxed crystal, in rev-vdW-DF2."], "in_general": "The cell is strained slightly along each independent direction, its atoms are relaxed, and the elastic constants are read from the stresses, in the ground state's own method and magnetic order. The moduli are Hill's means for a dense polycrystal at 0 K. They say how a perfect crystal gives at first, and nothing of when it yields or breaks. Our DFT code, VASP or ABINIT gives the forces and stresses, and our own scripts fit the constants to them. Outside our DFT code they also relax the atoms, and they correct VASP's stress for its cutoff."}, "notes": ["VASP strained the relaxed crystal, in rev-vdW-DF2."], "values": {"bulk_modulus_in_GPa": 37, "shear_modulus_in_GPa": 23, "Young's_modulus_in_GPa": 57}, "structure": {"cell": {"a": 3.578, "c": 5.706}, "sites": [["Gd", "2c", "1/3", "2/3", 0.25]], "relaxed_in": "rev-vdW-DF2", "starting_structure": "a measured one from the Crystallography Open Database"}, "notes_on_the_results": {"notes": ["Elastic constants in GPa (atoms relaxed under strains of about 2%, x along a and y in the plane of a and b): C₁₁ = 71.5, C₁₂ = 24.6, C₁₃ = 16.1, C₃₃ = 73.5, C₄₄ = 20.1.", "A polycrystal, by Hill's mean: bulk modulus 36.7 GPa, shear modulus 23.1 GPa, Young's modulus 57.3 GPa, Poisson's ratio 0.24."]}, "run_times": {"this_calculation": ["The learned potential PET-OMat, finite-difference Hessian to precondition DFT's relaxation, 5 runs (2 atoms): 1 to 9 s each on 4 vCPUs (AMD EPYC), summing to 20 s.", "VASP, rev-vdW-DF2 relaxation in a fixed cell for the elastic constants, 5 runs (2 atoms, 7,935 k-points, spin-polarised): from 3.0 min (1 step) to 73 min (3 steps) on 16 vCPUs, summing to 2.0 h.", "Together these used 32 vCPU-hours."]}}